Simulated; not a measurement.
{"formula": "C6H15BrN3NaO3", "space_group": "P31c", "property": "Pockels effect", "method": {"name": "r²SCAN perturbation theory for χ⁽²⁾, the Raman tensors and the Born charges, and r²SCAN+rVV10 finite displacements for the vibrations at Γ, in a clamped cell at 0 K and at low optical frequency", "program": "The DFT code, with our own scripts for combining those by Veithen, Gonze and Ghosez's formula", "known_error": "In our tests on ten bulk crystals with gaps over 1.5 eV in r²SCAN, a main entry was typically 16% from the measured one and 0.6 to 1.3 times it, but three or four times off against films of AlN and GaN, and other entries were rougher."}, "notes": ["r is in Voigt's notation, with x along a and z along c. Symmetry gives the entries that aren't listed, and all change sign in the inverted crystal.", "Each largest value is over all polarisations of the light and directions of the field. The field's sense, which isn't given, is the one that makes r positive, and its parts' signs follow that.", "A field E changes the refractive index n by −n³rE/2.", "The groups that contain hydrogen are held in one orientation here. In a real crystal such groups often turn or are disordered, which can average their share of the effect away.", "The remaining notes are on the crystal's structure and ground state.", "The gap in r²SCAN+rVV10 is typically 20 to 30% too narrow, by our tests."], "structure": {"cell": {"a": 7.984, "c": 8.732}, "sites": [["Na", "2b", "1/3", "2/3", -0.0035], ["C", "6c", 0.1402, 0.4986, 0.4018], ["C", "6c", 0.1619, 0.6909, 0.3509], ["O", "6c", 0.1317, 0.6867, 0.1893], ["N", "6c", 0.0505, 0.3904, 0.8583], ["H", "6c", 0.0565, 0.2695, 0.886], ["H", "6c", 0.0601, 0.4, 0.7422], ["H", "6c", 0.0493, 0.708, 0.4087], ["H", "6c", 0.0913, 0.781, 0.166], ["H", "6c", 0.1461, 0.5043, 0.5274], ["Br", "2a", 0, 0, 0.1014]], "relaxed_in": "r²SCAN+rVV10", "starting_structure": "a measured one from the Crystallography Open Database"}, "values": {"largest_r_pm_per_V": 0.38, "largest_n3r_pm_per_V": 1.67, "largest_n3r_over_the_permittivity_along_the_field_pm_per_V": 0.41, "of_the_largest_r": {"light_polarised": "at θ = 55° from z and φ = 0° from x", "field": "at θ = 69° from z and φ = 0° from x", "electrons_part_pm_per_V": 0.01, "ions_part_pm_per_V": 0.37, "clamped_permittivity_along_the_field": 4.06, "vibrations_that_give_most": [{"frequency_cm-1": 107, "part_pm_per_V": 0.27, "kinetic_energy": "29% on Br, 22% on N, 22% on O and 13% on Na"}, {"frequency_cm-1": 170, "part_pm_per_V": -0.17, "kinetic_energy": "28% on O, 26% on N, 20% on Na and 17% on H"}]}, "r_pm_per_V": {"r51": -0.24, "r11": -0.19, "r33": -0.15, "r13": -0.13}, "electrons_parts_pm_per_V": {"r51": 0.06, "r11": -0.19, "r33": 0.37, "r13": 0.05}, "ions_parts_pm_per_V": {"r51": -0.3, "r11": 0.01, "r33": -0.52, "r13": -0.18}, "refractive_indices_for_light_polarised": {"across c": 1.65, "along c": 1.618}}, "ground_state": {"method": "r²SCAN+rVV10", "program": "dft", "energy_above_hull_meV_per_atom": 130, "magnetic_order": "none"}, "notes_on_the_results": {"notes": ["The electrons' response keeps r²SCAN's own gap, which is about 4.8 eV on its k-mesh, though a mesh can miss the band edges. The cell is clamped, as above its acoustic resonances, so the part that a piezoelectric strain adds is left out.", "An assumed error of 0.06 eV/Å² in the force constants could change the largest r by about 0.17 pm/V.", "The product n³r is largest for about the same light and field as r.", "The ratio of n³r to the clamped permittivity along the field is largest for about the same light and field as r."]}, "run_times": {"this_property": ["r²SCAN DFPT Raman tensors and χ⁽²⁾ with their ground state (58 atoms, 2×2×2 k-mesh, 3×3×3 k-mesh for the density and further k-points of its own for the field's response): 1.8 min on 16 vCPUs (AMD EPYC).", "r²SCAN+rVV10 finite-difference Γ-point phonons with their ground state (58 atoms, 3×3×3 k-mesh): 5.7 min on 16 vCPUs (AMD EPYC).", "r²SCAN DFPT permittivity and Born charges with their ground state (58 atoms, 3×3×3 k-mesh, further k-points of its own for the field's response): 21 s on 16 vCPUs (AMD EPYC).", "Together these used 2.1 vCPU-hours."]}}